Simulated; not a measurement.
{"formula": "Ni2WSe4", "space_group": "I-42m", "property": "plasma frequency and Fermi velocity", "method": {"name": "r²SCAN+rVV10", "program": "The DFT code and BoltzTraP2 26.3.1", "known_error": "In our tests on 28 metals, its plasma frequencies missed the measured ones by 13% in the median and were mostly too high, most of all in the magnets Fe and FeSn, at 1.7 and 2.6 times the measured."}, "notes": ["BoltzTraP2 interpolated the bands from 450 irreducible k-points. The sums over the Fermi surface are at 300 K, without spin–orbit coupling. The plasma frequency is Drude's, unscreened. All electrons are taken to have one mean free path λ, which isn't calculated. Correlations that make electrons heavier are left out.", "These are the figures of the magnetic order that is given, and can change much with that order.", "The remaining notes are on the crystal's structure and ground state.", "Without a U, r²SCAN+rVV10 can turn an insulating sulfide or selenide with moments into a metal, as r²SCAN did GaV₄S₈ in our tests, though most such metals had no gap in HSE06 either.", "r²SCAN+rVV10 can give a metal moments that are too large, or that the real one lacks, and can choose the wrong order."], "caution": "Some of these results are doubtful; see the notes after them.", "structure": {"cell": {"a": 5.47, "c": 10.568}, "sites": [["Ni", "4c", 0, 0.5, 0], ["W", "2a", 0, 0, 0], ["Se", "8i", 0.2471, 0.2471, 0.374]], "relaxed_in": "r²SCAN+rVV10", "starting_structure": "a calculated one from the Alexandria database"}, "values": {"plasma_frequency_eV": 1.53, "rms_fermi_velocity_1e5_m_per_s": 1.76, "resistivity_times_mean_free_path_1e-16_ohm_m2": 41.0, "lowest_plasma_frequency_eV": 0.2, "highest_plasma_frequency_eV": 1.87, "resistivity_times_mean_free_path_along_best_axis_1e-16_ohm_m2": 27.5, "resistivity_times_mean_free_path_along_worst_axis_1e-16_ohm_m2": null}, "ground_state": {"method": "r²SCAN+rVV10", "program": "dft", "energy_above_hull_meV_per_atom": 133, "magnetic_order": "antiferromagnetic"}, "notes_on_the_results": {"notes": ["The plasma frequency is 1.87 eV in the ab plane and 0.20 along c, with a root mean square of 1.53. On their own k-mesh, these sums have 0.65 states per eV and atom at the Fermi level.", "The resistivity times λ is 27.5 × 10⁻¹⁶ Ω m² in the ab plane and 2400 along c, with a harmonic mean of 41.0. A product of over 999 isn't given as a value, since it is only rough, and the k-mesh's noise can make it far too low.", "A plasma frequency under 0.2 eV may be mostly the k-mesh's noise."]}, "run_times": {"this_property": ["r²SCAN+rVV10 single point with band energies, 7 runs (14 atoms, 300 k-points, spin-polarised): from 23 s (bands at 32 k-points) to 2.4 min (bands at 320 k-points) on 16 vCPUs (AMD EPYC), summing to 10 min.", "BoltzTraP2, band interpolation and Boltzmann transport, 4 runs (14 atoms, 12 bands): from 2 s (32 irreducible k-points) to 4 s (450 irreducible k-points) on 4 vCPUs (Intel Xeon), summing to 12 s.", "Together these used 2.8 vCPU-hours."]}}